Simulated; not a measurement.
{"formula": "BaZnF4", "space_group": "Cmc2_1", "property": "the elastic constants, and the bulk, shear and Young's moduli", "method": {"name": "small strains, starting from the crystal as relaxed in r²SCAN", "program": "our DFT code", "run_in": "r²SCAN", "as_run": ["Our DFT code strained the relaxed crystal, in r²SCAN."], "by_quantity": ["bulk modulus: r²SCAN, Hill's mean"], "in_general": "The cell is strained slightly along each independent direction, its atoms are relaxed, and the elastic constants are read from the stresses, in the ground state's own method and magnetic order. The moduli are Hill's means for a dense polycrystal at 0 K. They say how a perfect crystal gives at first, and nothing of when it yields or breaks. Our DFT code, VASP or ABINIT gives the forces and stresses, and our own scripts fit the constants to them. Outside our DFT code they also relax the atoms, and they correct VASP's stress for its cutoff."}, "notes": ["Our DFT code strained the relaxed crystal, in r²SCAN."], "values": {"bulk_modulus_in_GPa": 62, "shear_modulus_in_GPa": 27, "Young's_modulus_in_GPa": 71}, "structure": {"cell": {"a": 4.212, "b": 14.5, "c": 5.822}, "sites": [["Ba", "4a", 0, 0.1464, 0], ["Zn", "4a", 0, 0.4121, 0.0375], ["F", "4a", 0, 0.0779, 0.5483], ["F", "4a", 0, 0.3012, 0.2396], ["F", "4a", 0, 0.3311, 0.7672], ["F", "4a", 0, 0.4718, 0.3612]], "relaxed_in": "r²SCAN", "starting_structure": "a measured one from the Crystallography Open Database"}, "notes_on_the_results": {"notes": ["Elastic constants in GPa (atoms relaxed under strains of about 1%, x along a and y in the plane of a and b): C₁₁ = 139, C₁₂ = 44.6, C₁₃ = 67.3, C₂₂ = 76.5, C₂₃ = 34.8, C₃₃ = 84.9, C₄₄ = 19.9, C₅₅ = 44.0, C₆₆ = 29.5.", "A polycrystal, by Hill's mean: bulk modulus 61.7 GPa, shear modulus 27.3 GPa, Young's modulus 71.4 GPa, Poisson's ratio 0.31."]}, "run_times": {"this_calculation": ["Our DFT code, r²SCAN relaxation in a fixed cell for the elastic constants, 7 runs (12 atoms, 135 k-points): from 18 s (3 steps) to 37 s (7 steps) on 16 vCPUs, summing to 3.3 min."]}}